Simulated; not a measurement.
{"formula": "C4H8N2OS", "space_group": "P2_1/c", "property": "band gap under pressure", "method": {"name": "r²SCAN+rVV10, from cells of slightly less and more volume with the shape and atoms relaxed, at 0 K", "program": "dft", "known_error": "In our tests of r²SCAN on nine mostly stiff crystals without moments, the gap's dE/d ln V was on average 1.0 eV from the measured one and its dE/dP 7 meV per GPa, though a soft crystal's error per GPa can be many times that."}, "notes": ["Its molecules, chains or layers are only weakly bound to one another, so the modulus, and any slope per GPa, is rough.", "The remaining notes are on the crystal's structure and ground state.", "In a crystal of molecules, the gap in r²SCAN+rVV10 was typically 35 to 45% narrower than by G₀W₀ in our tests."], "caution": "Some of these results are doubtful; see the notes after them.", "values": {"gap_slope_with_pressure_meV_per_GPa": -80.9, "gap_slope_with_log_volume_eV": 1.04, "least_direct_gap_slope_with_log_volume_eV": 0.86, "hydrostatic_bulk_modulus_GPa": 12.9}, "structure": {"cell": {"a": 4.746, "b": 14.379, "c": 9.406, "beta": 108.87}, "sites": [["C", "4e", -0.0381, 0.1305, 0.4479], ["C", "4e", 0.0864, 0.1914, 0.3508], ["C", "4e", 0.2991, 0.236, 0.9385], ["C", "4e", 0.3754, 0.6107, 0.6006], ["H", "4e", 0.0895, 0.7291, 0.2348], ["H", "4e", 0.1464, 0.6717, 0.9872], ["H", "4e", 0.2021, 0.5815, 0.1208], ["H", "4e", 0.1386, 0.0902, 0.5273], ["H", "4e", 0.1417, 0.5357, 0.4168], ["H", "4e", 0.2004, 0.1501, 0.2881], ["H", "4e", 0.3892, 0.6213, 0.3899], ["H", "4e", 0.3725, 0.2011, 0.7423], ["O", "4e", 0.3526, 0.2232, 0.0741], ["N", "4e", 0.2954, 0.587, 0.4575], ["N", "4e", 0.4277, 0.1841, 0.8534], ["S", "4e", 0.2551, 0.5577, 0.7299]], "relaxed_in": "r²SCAN+rVV10", "starting_structure": "a measured one from the Crystallography Open Database"}, "ground_state": {"method": "r²SCAN+rVV10", "program": "dft", "energy_above_hull_meV_per_atom": 107, "band_gap_eV": 3.21, "magnetic_order": "none"}, "notes_on_the_results": {"notes": ["With 2% less and more volume (steps of 0.02 in ln V), and the shape and atoms relaxed, the pressure changes by +0.27 and −0.24 GPa, which is a bulk modulus of 12.9 GPa. Each 1% of volume changes a by 1.05%, b by −0.17% and c by 0.16%, and the angles too.", "The r²SCAN+rVV10 gap changes by −20 meV when squeezed and by +22 meV when stretched, so dE/d ln V is 1.04 eV and dE/dP is −80.9 meV per GPa.", "The least direct gap changes by −16 meV when squeezed and by +18 meV when stretched, so its dE/d ln V is 0.86 eV and its dE/dP is −66.6 meV per GPa.", "A slope of under 1 eV in the volume is within the method's error, so even its sign is unsure.", "The remaining notes are on the crystal's structure and ground state.", "Its volume ends 8% smaller and its cell's a ends 7% shorter than in the measured structure from which it began. The calculation leaves out thermal and zero-point expansion."]}, "run_times": {"this_property": ["r²SCAN+rVV10 relaxation in a fixed cell, 9 runs (64 atoms, 64 k-points): from 25 s (1 step) to 87 s (9 steps) on 16 vCPUs (Intel Xeon), summing to 8.5 min.", "r²SCAN+rVV10 single point with band energies, 3 runs (64 atoms, 16 k-points): from 18 s (bands at 33 k-points) to 23 s (bands at 55 k-points) on 16 vCPUs (Intel Xeon), summing to 59 s.", "Together these used 2.5 vCPU-hours."]}}